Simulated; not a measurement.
{"step": "SiI3N(C(CH3)(NCH(CH3)2))(CH(CH3)2)* → SiI2N(C(CH3)(NCH(CH3)2))(CH(CH3)2)* + I*", "face": "CoSi₂(111)", "about": "Part of a network of reactions for the thermal atomic layer deposition of CoSi2 on itself. The slab was cut from the crystal at rev-vdW-DF2's lattice (a = 5.349 Å), and is 10.7 Å thick, with its lowest 50% of atoms held and Si outermost. In rev-vdW-DF2 it had the lowest surface energy of 18 endings of 9 low-index faces that aren't polar, each in its smallest cell, at chemical potentials midway between those of the film's equilibria with its two neighbouring solids. In rev-vdW-DF2's tests of this slab with Cl, CO and an adatom, a finer k-mesh than the energies' moved an energy of adsorption by up to 0.02 eV (1.6%), a wider cell (where the site was the same) by 0.01 eV (1.2%), and more held layers by 0.09 eV (7.5%), where the percentages are of those energies' mean size.", "method": "Plane-wave PAW DFT in our DFT code. rev-vdW-DF2 made the structures and vibrations, from starts that learned potentials proposed, and r²SCAN+rVV10, optB88-vdW and RPBE are single points on those structures. optB88-vdW is close kin to rev-vdW-DF2, so their agreement shows little, and RPBE has no dispersion, so it binds large fragments too weakly. A star marks what is adsorbed. Each fragment is alone in its cell on a clean face, where a film that grows is crowded and rough. Energies are electronic, with no zero-point energy unless they say so. The slab is Co48Si96, with its lowest 72 atoms held, in a cell of 1.49 nm² by 32.5 Å, with a dipole correction. Its k-mesh is 2×2 shifted for structures and 3×3 shifted for energies, which are extrapolated from a Gaussian smearing of 0.2 eV. Each energy had a search for lower electronic states. rev-vdW-DF2's also tested for a magnet, and the other methods have spin only where it found one. Wavenumbers are with the slab held still, so by the reduced mass the stretch of a bond to one of its atoms is too low, by up to about half where that atom is much the lighter. Reactants and products are each at their lowest found, and apart, from runs that aren't among those timed here. For a metal complex that any cycle doses, a whole silane, H2, O2, O3 and N2O, that is only among the forms in which it lands from the gas. Free molecules and solids were relaxed in rev-vdW-DF2 too, in cells and meshes of their own, and each method has one cutoff for them and the slab. Atoms count as bonded within 1.22 times the sum of their covalent radii plus 0.1 Å, and hollows of different stacking aren't told apart.", "search": "The learned potential PET-MAD began 18 scans and 40 guesses with the bonds half made, and refined the lowest, which it also tried at 24 other places. Another learned potential climbed from 32 copies of the lowest tops. DFT tried 3 of the lowest paths, and a lower one may exist. Moves between sites and conformers are taken to be faster than the step. One calculator jumped between all these structures, which is the likely cause of any warning on its trajectory's energy.", "known_errors": ["Against 15 barriers of small molecules on Ru, Rh, Ir and NiAl, derived from measurements (three are those of functionals that match molecular beams, one of them RPBE), the mean absolute error was 0.41 eV (46% of the mean size) in rev-vdW-DF2, 0.50 (55%) in r²SCAN+rVV10, 0.35 (39%) in optB88-vdW and 0.16 (18%) in RPBE. On average rev-vdW-DF2 put the 7 from the gas 0.56 eV (77%) too low, the 5 splittings on the surface 0.29 eV (31%) too low and the 3 recombinations 0.28 eV (22%) too high. In rev-vdW-DF2, 29 differences between them of over 0.2 eV (0.87 on average) were 58% off, and 86% had the right sign. So rev-vdW-DF2 missed our pass mark (0.2 eV and 25%, with differences under 50% off and 85% right in sign). RPBE met it. Trends between faces are barely tested. No measured case had a halogen, a precursor or a large ligand, or was on Mo or a silicide.", "A random 162 steps were searched again on PET-MAD alone, about three times as hard and from another seed. In rev-vdW-DF2 its top was over 0.1 eV lower (about 14% of a typical barrier) in 24, and that much higher in 11. Only 10 of the lower ones were converged saddles that lead to the products, and those were at most 0.5 eV lower.", "As a test of the program alone, VASP made r²SCAN+rVV10 single points on the same structures for 1099 steps of smaller fragments without spin. Its barriers differed from our DFT code's by a mean 0.004 eV (0.6% of their mean size), and by at most 0.03."], "outcome": "The top is a saddle that was converged on DFT's forces, with a negative curvature along its mode. DFT relaxations from its two sides gave the structures before and after it. Those could stop at 0.05 eV/Å, so either may be a shelf and no true minimum.", "in_rev-vdW-DF2": {"apart": {"SiI3N(C(CH3)(NCH(CH3)2))(CH(CH3)2)*": "I to 1 Si", "SiI2N(C(CH3)(NCH(CH3)2))(CH(CH3)2)*": "N to 1 Si; Si to 1 Co and 2 Si", "I*": "I to 1 Co and 1 Si"}, "along_the_path": {"before": {"eV_against_the_top_on_the_structures_mesh": -0.2, "parting_Si28–I30_Å": 2.65, "bonded": "I to 1 Co and 1 Si"}, "top": {"eV_against_the_top_on_the_structures_mesh": 0.0, "parting_Si28–I30_Å": 2.98, "bonded": "I to 1 Si; I to 1 Co and 1 Si"}, "after": {"eV_against_the_top_on_the_structures_mesh": -0.55, "parting_Si28–I30_Å": 3.71, "bonded": "Si to 1 Si; I to 1 Si; I to 1 Co and 1 Si"}}, "at_the_top": {"bonds_to_the_slab_Å": {"I29–Si(s)": [2.89], "I30–Co(s)": [2.63], "I30–Si(s)": [2.83]}, "own_bonds_Å": {"C1–C5": 1.5, "C5–N6": 1.27, "N6–C7": 1.45, "C7–C9": 1.53, "C7–C13": 1.53, "C5–N17": 1.46, "N17–C18": 1.5, "C18–C20": 1.53, "C18–C24": 1.52, "N17–Si28": 1.73, "Si28–I29": 2.66, "Si28–I30": 2.98, "Si28–I31": 2.51}, "bader_charge_e": -0.15, "bader_charges_e": {"C1": 0.03, "C5": 0.98, "N6": -1.12, "C7": 0.36, "C9": 0.03, "C13": 0.03, "N17": -1.43, "C18": 0.32, "C20": 0.02, "C24": 0.02, "Si28": 1.45, "I30": -0.16, "I31": -0.42}, "work_function_eV": {"clean": 5.15, "with_it": 4.84}, "d_band_centre_of_the_bonded_atoms_when_clean_eV": -1.25, "largest_move_of_a_slab_atom_Å": 0.13, "wavenumbers_cm-1": "38i 15 20 25 32 37 43 48 54 59 62 75 89 96 106 117 126 133 144 164 188 199 216 245 262 269 291 297 340 347 364 432 445 465 479 578 589 632 817 841 881 903 907 913 926 929 952 1025 1032 1092 1094 1106 1119 1133 1155 1160 1284 1303 1307 1339 1346 1348 1350 1360 1368 1413 1419 1422 1424 1428 1435 1436 1445 1451 1459 1644 2854 2873 2935 2938 2939 2947 2954 3003 3007 3008 3010 3012 3015 3015 3023 3035 3057", "structure_Å": "C1 0.00 0.00 6.60; H2 0.71 0.84 6.55; H3 0.59 -0.91 6.77; H4 -0.69 0.17 7.43; C5 -0.79 -0.09 5.32; N6 -1.99 0.32 5.29; C7 -2.84 0.32 4.11; H8 -2.31 -0.08 3.22; C9 -3.29 1.75 3.82; H10 -2.43 2.41 3.62; H11 -3.83 2.16 4.69; H12 -3.95 1.77 2.95; C13 -4.06 -0.56 4.41; H14 -4.62 -0.15 5.26; H15 -4.72 -0.61 3.53; H16 -3.76 -1.59 4.67; N17 -0.06 -0.66 4.18; C18 0.94 0.22 3.49; H19 1.10 -0.25 2.50; C20 2.29 0.28 4.20; H21 2.64 -0.71 4.51; H22 2.26 0.93 5.09; H23 3.04 0.70 3.51; C24 0.37 1.62 3.26; H25 0.15 2.13 4.21; H26 1.11 2.23 2.71; H27 -0.55 1.58 2.66; Si28 -0.35 -2.27 3.64; I29 1.99 -3.29 2.89; I30 -2.72 -3.11 2.04; I31 -1.06 -3.60 5.65; Si(s) 1.98 -3.20 0.00; Co(s) -2.37 -3.20 -0.56; Si(s) -4.68 -3.21 0.00"}}, "notes": ["SiI3N(C(CH3)(NCH(CH3)2))(CH(CH3)2)* is taken as it lands from the gas, with no full bond from its Si to the slab. A form with one may be much lower, and may be the one in which it lands on another face.", "Whatever has over nine atoms other than H is in a wider cell than the rest. Each energy is taken against its own cell's clean slab.", "In RPBE the reactant lies above the free molecule at this structure, so that method's rates here mean little."], "run_times": ["a search for a fragment's poses with the learned potential PET-MAD (175 atoms): 2,680 s on 16 vCPUs (Intel Xeon).", "a search for a step's saddles with the learned potential PET-MAD (175 atoms): 3,486 s on 16 vCPUs (AMD EPYC).", "rev-vdW-DF2 search for a saddle and its ends in our DFT code, with the learned potential PET-MAD choosing the steps (175 atoms): 1,763 s on 16 vCPUs (AMD EPYC).", "rev-vdW-DF2 relaxation of a slab in our DFT code (144 atoms): 66 s on 16 vCPUs (AMD EPYC).", "rev-vdW-DF2 single point on a slab in our DFT code, with a search for lower electronic states, 3 runs (144 to 175 atoms): 60 to 1,270 s each on 16 vCPUs (AMD EPYC).", "r²SCAN+rVV10 single point on a slab in our DFT code, with a search for lower electronic states, 2 runs (144 to 175 atoms): 393 to 657 s each on 16 vCPUs (AMD EPYC, Intel Xeon).", "optB88-vdW single point on a slab in our DFT code, with a search for lower electronic states, 2 runs (144 to 175 atoms): 122 to 264 s each on 16 vCPUs (AMD EPYC, Intel Xeon).", "RPBE single point on a slab in our DFT code, with a search for lower electronic states, 2 runs (144 to 175 atoms): 81 to 95 s each on 16 vCPUs (AMD EPYC).", "searches for saddles and their ends with a learned potential, and not DFT (175 atoms): 25 s on one shared H100.", "rev-vdW-DF2 force constants of an adsorbate by finite differences in our DFT code, 6 runs (175 atoms): 1,389 to 4,173 s each on 16 vCPUs (AMD EPYC, Intel Xeon)."]}